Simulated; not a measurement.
{"series": "The electrons' wind on atoms that jump 2.86 Å into a vacancy of Nb", "what_changes": "the jumping element", "about": "These values are gathered from the members' own records, and the series may have further members that aren't given here. A pair of members is compared in the methods that have both. The methods disagree on it if two put it in opposite orders, each by more than any stated margin, and it's otherwise too close to tell if one is within that margin. Signs are counted likewise. A percentage is null where the mean size is within the margin. Agreement between methods doesn't show that they're right.", "quantities": [{"quantity": "the wind's coefficient K, in µΩ·cm, for a current along the jump", "methods_and_checks": ["By our own script, with one relaxation time, on Hamiltonians from plane-wave PAW DFT, for a named jump into a vacancy in the bulk. K is the current's work over the whole jump, divided by the jump's length, the charge e and the current density. It's negative where the atom is pushed along the electrons' flow, towards the anode, and K over the metal's resistivity is the wind's part of this jump's effective charge Z*. The field's direct force isn't in it. An element's measured Z* combines all the jumps that carry it through the crystal, and a solute's also has the flow of vacancies around it. This method missed its lab check. Against 14 firmly measured effective charges times resistivities, nearly all in noble or simple metals, the main method had the wrong sign in 1 (sodium, whose cold cell distorted), and erred by a factor of 1.7 on average, with a wrong sign counted as tenfold. Against 14 less certain ones it had the wrong sign in 4, and the factor was 3.3. In transition metals its sign was wrong in 3 of 4. Most measurements include the direct force, and laboratories differ severalfold. We found none for Ru, Mo, Rh, Ir, W or a compound."], "members": [{"member": "Mg", "note": "K's real sign may be the opposite, since this method often had the wrong sign against the few, uncertain measurements in transition metals.", "r²SCAN": 51.0, "PBEsol": 50.0, "RPBE": 53.0, "LAK": 53.0}, {"member": "Al", "note": "K's real sign may be the opposite, since this method often had the wrong sign against the few, uncertain measurements in transition metals.", "r²SCAN": 62.0, "PBEsol": 63.0, "RPBE": 65.0, "LAK": 63.0}, {"member": "Si", "note": "K's real sign may be the opposite, since this method often had the wrong sign against the few, uncertain measurements in transition metals.", "r²SCAN": 70.0, "PBEsol": 70.0, "RPBE": 73.0, "LAK": 73.0}, {"member": "Ti", "note": "K's real sign may be the opposite, since this method often had the wrong sign against the few, uncertain measurements in transition metals.", "r²SCAN": 66.0, "PBEsol": 62.0, "RPBE": 67.0, "LAK": 71.0}, {"member": "V", "note": "K's real sign may be the opposite, since this method often had the wrong sign against the few, uncertain measurements in transition metals. The search found moments, which the wind's runs have, but the path was relaxed without them.", "r²SCAN": 85.0, "PBEsol": 87.0, "RPBE": 97.0}, {"member": "Cr", "note": "K's real sign may be the opposite, since this method often had the wrong sign against the few, uncertain measurements in transition metals.", "r²SCAN": 56.0, "PBEsol": 67.0, "RPBE": 63.0}, {"member": "Mn", "note": "K's real sign may be the opposite, since this method often had the wrong sign against the few, uncertain measurements in transition metals.", "r²SCAN": 44.0, "PBEsol": 43.0, "RPBE": 46.0}, {"member": "Fe", "note": "K's real sign may be the opposite, since this method often had the wrong sign against the few, uncertain measurements in transition metals.", "r²SCAN": 76.0, "PBEsol": 68.0, "RPBE": 74.0}, {"member": "Co", "note": "K's real sign may be the opposite, since this method often had the wrong sign against the few, uncertain measurements in transition metals. In r²SCAN the atom's d shell abruptly changes its filling, so K is rough. The straight line between two Hamiltonians is an assumption, and these runs can't say whether a real atom has such states. ", "r²SCAN": 75.0, "PBEsol": 67.0, "RPBE": 78.0}, {"member": "Cu", "note": "K's real sign may be the opposite, since this method often had the wrong sign against the few, uncertain measurements in transition metals.", "r²SCAN": 45.0, "PBEsol": 38.0, "RPBE": 43.0, "LAK": 54.0}, {"member": "Zn", "note": "K's real sign may be the opposite, since this method often had the wrong sign against the few, uncertain measurements in transition metals.", "r²SCAN": 49.0, "PBEsol": 47.0, "RPBE": 51.0, "LAK": 55.0}, {"member": "Ga", "note": "K's real sign may be the opposite, since this method often had the wrong sign against the few, uncertain measurements in transition metals.", "r²SCAN": 61.0, "PBEsol": 60.0, "RPBE": 64.0, "LAK": 66.0}, {"member": "Ge", "note": "K's real sign may be the opposite, since this method often had the wrong sign against the few, uncertain measurements in transition metals.", "r²SCAN": 71.0, "PBEsol": 71.0, "RPBE": 74.0, "LAK": 76.0}, {"member": "Nb", "note": "K's real sign may be the opposite, since this method often had the wrong sign against the few, uncertain measurements in transition metals. ", "r²SCAN": 124.0, "PBEsol": 114.0, "RPBE": 122.0, "LAK": 139.0}, {"member": "Mo", "note": "K's real sign may be the opposite, since this method often had the wrong sign against the few, uncertain measurements in transition metals.", "r²SCAN": 126.0, "PBEsol": 115.0, "RPBE": 125.0, "LAK": 141.0}, {"member": "Ru", "note": "K's real sign may be the opposite, since this method often had the wrong sign against the few, uncertain measurements in transition metals.", "r²SCAN": 102.0, "PBEsol": 93.0, "RPBE": 101.0, "LAK": 116.0}, {"member": "Rh", "note": "K's real sign may be the opposite, since this method often had the wrong sign against the few, uncertain measurements in transition metals.", "r²SCAN": 80.0, "PBEsol": 71.0, "RPBE": 78.0, "LAK": 94.0}, {"member": "Pd", "note": "K's real sign may be the opposite, since this method often had the wrong sign against the few, uncertain measurements in transition metals.", "r²SCAN": 47.0, "PBEsol": 39.0, "RPBE": 44.0, "LAK": 56.0}, {"member": "Ag", "note": "K's real sign may be the opposite, since this method often had the wrong sign against the few, uncertain measurements in transition metals.", "r²SCAN": 35.0, "PBEsol": 30.0, "RPBE": 35.0, "LAK": 41.0}, {"member": "In", "note": "K's real sign may be the opposite, since this method often had the wrong sign against the few, uncertain measurements in transition metals.", "r²SCAN": 69.0, "PBEsol": 69.0, "RPBE": 73.0, "LAK": 75.0}, {"member": "Sn", "note": "K's real sign may be the opposite, since this method often had the wrong sign against the few, uncertain measurements in transition metals.", "r²SCAN": 82.0, "PBEsol": 84.0, "RPBE": 87.0, "LAK": 88.0}, {"member": "Sb", "note": "K's real sign may be the opposite, since this method often had the wrong sign against the few, uncertain measurements in transition metals.", "r²SCAN": 91.0, "PBEsol": 94.0, "RPBE": 96.0, "LAK": 95.0}, {"member": "Hf", "note": "K's real sign may be the opposite, since this method often had the wrong sign against the few, uncertain measurements in transition metals.", "r²SCAN": 77.0, "PBEsol": 72.0, "RPBE": 76.0, "LAK": 81.0}, {"member": "Ta", "note": "K's real sign may be the opposite, since this method often had the wrong sign against the few, uncertain measurements in transition metals.", "r²SCAN": 103.0, "PBEsol": 94.0, "RPBE": 101.0, "LAK": 113.0}, {"member": "W", "note": "K's real sign may be the opposite, since this method often had the wrong sign against the few, uncertain measurements in transition metals.", "r²SCAN": 109.0, "PBEsol": 100.0, "RPBE": 109.0, "LAK": 121.0}, {"member": "Re", "note": "K's real sign may be the opposite, since this method often had the wrong sign against the few, uncertain measurements in transition metals.", "r²SCAN": 105.0, "PBEsol": 95.0, "RPBE": 105.0, "LAK": 118.0}, {"member": "Ir", "note": "K's real sign may be the opposite, since this method often had the wrong sign against the few, uncertain measurements in transition metals.", "r²SCAN": 80.0, "PBEsol": 71.0, "RPBE": 79.0, "LAK": 94.0}, {"member": "Pt", "note": "K's real sign may be the opposite, since this method often had the wrong sign against the few, uncertain measurements in transition metals.", "r²SCAN": 57.0, "PBEsol": 48.0, "RPBE": 55.0, "LAK": 70.0}], "agreement": {"margin": 20.0, "all methods": {"on_each_member's_sign": {"agree": 28, "disagree": 0}, "on_each_pair's_order": {"agree": 190, "disagree": 0, "too_close_to_tell": 188}}, "PBEsol against r²SCAN": {"on_each_member's_sign": {"agree": 28, "disagree": 0}, "on_each_pair's_order": {"agree": 200, "disagree": 0, "too_close_to_tell": 178}, "mean_difference": -4.14, "mean_absolute_difference_as_percent_of_the_mean_size": 7.3, "mean_absolute_difference_in_changes_between_members_as_percent_of_their_mean_size": 21.6}, "RPBE against r²SCAN": {"on_each_member's_sign": {"agree": 28, "disagree": 0}, "on_each_pair's_order": {"agree": 209, "disagree": 0, "too_close_to_tell": 169}, "mean_difference": 1.29, "mean_absolute_difference_as_percent_of_the_mean_size": 3.5, "mean_absolute_difference_in_changes_between_members_as_percent_of_their_mean_size": 13.2}, "LAK against r²SCAN": {"on_each_member's_sign": {"agree": 23, "disagree": 0}, "on_each_pair's_order": {"agree": 143, "disagree": 0, "too_close_to_tell": 110}, "mean_difference": 8.3, "mean_absolute_difference_as_percent_of_the_mean_size": 10.8, "mean_absolute_difference_in_changes_between_members_as_percent_of_their_mean_size": 18.0}}}]}